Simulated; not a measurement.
{"formula": "Co3GaGe2", "space_group": "P6/mmm", "property": "orbital make-up of the electronic states", "method": {"name": "r²SCAN, with Löwdin's projections of the states", "program": "our DFT code", "known_error": "In our tests on 61 crystals, our DFT code and VASP agreed within 0.05 eV on a centre and 1 point on a share nine times in ten, but another choice of orbitals often changes a share by 10 to 60% of itself, and typically moves a centre by 0.1 eV, or by 0.3 for an early metal's d and 0.7 for a metal's p."}, "notes": ["Our DFT code projects the states on free atoms' orbitals, made orthogonal by Löwdin's method, and our own script averages over energy, so counts and shares are approximate.", "A shell's centre is the mean energy of the middle 80% of its filled states, over all its element's atoms, and its marks are the means around their 10% and 90% points. Its count includes its share of the bonds, so a formally empty shell has one too.", "Energies are from the Fermi level, and states are counted down to −12 eV, or −17 for Ga 4s, Ga 4p, Ge 4s and Ge 4p. A shell may have gaps between its marks, so its centre is a mean and needn't be a level. Weight in a distant band can pull a mark far out, and the centre too.", "Densities of states are of both spins, and are converged to about 5%, except beside narrow peaks and in dips. Those at the Fermi level are averaged over about 0.1 eV, so beside a steep edge they take in its tail.", "The rest of the states lies in shells that aren't named, such as most elements' outer s, or in no orbital, as between the atoms. Most metals' empty p shells aren't projected on, so their neighbours' counts and shares take in part of that weight.", "The remaining notes are on the crystal's structure and ground state.", "r²SCAN puts the magnetic metals Cr, Fe and Co too low in energy beside many of their compounds, so one that has been made can seem unstable, most of all where that element is among its competing phases.", "r²SCAN can give a metal moments that are too large, or that the real one lacks, and can choose the wrong order."], "caution": "The crystal's structure or ground state is in some doubt; see the notes after the results.", "structure": {"cell": {"a": 4.969, "c": 3.853}, "sites": [["Co", "3f", 0.5, 0, 0], ["Ga", "1a", 0, 0, 0], ["Ge", "2d", "1/3", "2/3", 0.5]], "relaxed_in": "r²SCAN", "starting_structure": "a calculated one, made by putting other elements into a structure from the Materials Project or the Crystallography Open Database and relaxing it with the learned potential PET-OMat"}, "values": {"filled_shells": {"Co 3d": {"electrons_per_atom": 7.9, "centre_eV": -2.14, "lower_mark_eV": -4.3, "upper_mark_eV": -0.7}, "Ga 4s": {"electrons_per_atom": 1.4, "centre_eV": -6.55, "lower_mark_eV": -8.2, "upper_mark_eV": -3.1}, "Ga 4p": {"electrons_per_atom": 2.1, "centre_eV": -3.4, "lower_mark_eV": -8.7, "upper_mark_eV": -1.3}, "Ge 4s": {"electrons_per_atom": 1.4, "centre_eV": -9.34, "lower_mark_eV": -11.7, "upper_mark_eV": -4.8}, "Ge 4p": {"electrons_per_atom": 2.8, "centre_eV": -4.25, "lower_mark_eV": -8.3, "upper_mark_eV": -1.5}}, "states_at_the_fermi_level_per_eV_per_atom": 0.34, "mean_states_per_eV_per_atom_in_ranges_from_the_fermi_level": {"−1.5 to 0 eV": 1.08, "−0.3 to 0 eV": 0.35, "0 to 0.3 eV": 0.39, "0 to 1.5 eV": 0.5}, "shares_at_the_fermi_level_percent": {"Co 3d": 72, "Ge 4p": 20, "Ga 4p": 2, "Ga 4s": 1, "Ge 4s": 1, "the rest": 4}, "states_at_the_fermi_level_per_eV_per_atom_of_its_element": {"Co 3d": 0.49, "Ga 4s": 0.029, "Ga 4p": 0.05, "Ge 4s": 0.013, "Ge 4p": 0.2}}, "ground_state": {"method": "r²SCAN", "program": "our DFT code", "energy_above_hull_meV_per_atom": 10, "magnetic_order": "antiferromagnetic"}, "notes_on_the_results": {"notes": ["Within 1.5 eV of the Fermi level the density of states, per eV and atom and averaged over about 0.1 eV, is highest (1.72) at −0.90 eV. It stays above half of that from −1.53 to −0.43 eV, which reaches beyond those 1.5 eV. Within 1.5 eV of the Fermi level it is lowest (0.34) at −0.15 eV.", "The remaining notes are on the crystal's structure and ground state.", "In its magnetic order, a distortion strains the crystal by up to 1.2% and shifts atoms by up to 0.02 Å, which is averaged out in the structure that is given."]}, "run_times": {"this_property": ["Our DFT code, r²SCAN single point with density of states (12 atoms, 320 k-points, 2,025-point k-mesh for the density of states, spin-polarised): 48 s on 16 vCPUs (AMD EPYC)."]}}